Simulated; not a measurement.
{"formula": "GaP", "space_group": "P6_3mc", "property": "shifts of the vibrations at Γ with pressure", "method": {"name": "harmonic modes at Γ, from force constants by perturbation theory in r²SCAN, in cells with 2% less and more volume, with the shape and atoms relaxed", "program": "The DFT code, with our own scripts for the modes and their slopes", "known_error": "In our tests on 14 insulators without moments, half of 62 measured slopes, all under 10 cm⁻¹ per GPa, were met within 0.4, and nine in ten within 1.1."}, "notes": ["A Grüneisen parameter is −d ln ν/d ln V, and a slope is that times the frequency over the bulk modulus, both at zero pressure and 0 K.", "In our tests, two codes' Grüneisen parameters differed by up to 0.15 for lines above 170 cm⁻¹, and mostly by up to 0.4 for those from 90 to 150, and none under 90 was compared. For a line near 90 cm⁻¹ that pressure softens fast, they were −5.9 and −4.4.", "Polar modes are taken at their transverse frequencies.", "The remaining notes are on the crystal's structure and ground state.", "The gap in r²SCAN is typically 20 to 30% too narrow, by our tests."], "structure": {"cell": {"a": 3.844, "c": 6.334}, "sites": [["Ga", "2b", "1/3", "2/3", 0], ["P", "2b", "1/3", "2/3", 0.3739]], "relaxed_in": "r²SCAN", "starting_structure": "a calculated one from the Open Quantum Materials Database"}, "values": {"highest_mode_slope_cm-1_per_GPa": 5.4, "highest_mode_gruneisen_parameter": 1.26, "least_gruneisen_parameter_of_modes_from_50_cm-1": -1.0, "modes": [{"frequency_cm-1": 82, "symmetry": "E2", "allowed_in": "Raman", "gruneisen_parameter": -1.0, "slope_cm-1_per_GPa": -1.0, "kinetic_energy_and_motion": "Ga 74%, P 26%"}, {"frequency_cm-1": 234, "symmetry": "B1", "allowed_in": "neither Raman nor infrared", "gruneisen_parameter": 0.9, "slope_cm-1_per_GPa": 2.4, "kinetic_energy_and_motion": "Ga 99%"}, {"frequency_cm-1": 350, "symmetry": "E2", "allowed_in": "Raman", "gruneisen_parameter": 1.39, "slope_cm-1_per_GPa": 5.6, "kinetic_energy_and_motion": "P 74%, Ga 26%; stretches Ga–P"}, {"frequency_cm-1": 357, "symmetry": "A1", "allowed_in": "Raman and infrared", "gruneisen_parameter": 1.28, "slope_cm-1_per_GPa": 5.2, "kinetic_energy_and_motion": "P 69%, Ga 31%; stretches Ga–P"}, {"frequency_cm-1": 360, "symmetry": "E1", "allowed_in": "Raman and infrared", "gruneisen_parameter": 1.2, "slope_cm-1_per_GPa": 5.0, "kinetic_energy_and_motion": "P 69%, Ga 31%; stretches Ga–P"}, {"frequency_cm-1": 375, "symmetry": "B1", "allowed_in": "neither Raman nor infrared", "gruneisen_parameter": 1.26, "slope_cm-1_per_GPa": 5.4, "kinetic_energy_and_motion": "P 99%"}], "bulk_modulus_GPa": 87, "percent_change_of_axes_for_1_percent_of_volume": {"a": 0.34, "c": 0.32}}, "measured": ["Measured on GaP (F-43m): bulk modulus 88.7 GPa.", "Measured on GaP (zincblende, F-43m): bulk modulus 88.7 GPa."], "ground_state": {"method": "r²SCAN", "program": "dft", "energy_above_hull_meV_per_atom": 10, "magnetic_order": "none"}, "notes_on_the_results": {"notes": ["A separate calculation of its harmonic spectrum, by frozen waves, found no imaginary mode at its own wavevectors.", "The remaining notes are on the crystal's structure and ground state.", "The crystal lies 10 meV per atom above another structure of this formula, a measured one (COD 9008846) in space group F-43m."]}, "run_times": {"this_property": ["r²SCAN relaxation in a fixed cell, 5 runs (4 atoms, 600 k-points): from 13 s (1 step) to 27 s (3 steps) on 4 vCPUs (AMD EPYC), summing to 1.7 min.", "r²SCAN DFPT Γ-point phonons with their ground state, 3 runs (4 atoms, 245 k-points): 16 to 27 s each on 4 vCPUs (AMD EPYC), summing to 70 s.", "Together these used 12 vCPU-minutes."]}}